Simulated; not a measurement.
{"formula": "Ca2In9Sn", "space_group": "P4/mmm", "property": "orbital make-up of the electronic states", "method": {"name": "r²SCAN, with Löwdin's projections of the states", "program": "our DFT code", "known_error": "In our tests on 61 crystals, our DFT code and VASP agreed within 0.05 eV on a centre and 1 point on a share nine times in ten, but another choice of orbitals often changes a share by 10 to 60% of itself, and typically moves a centre by 0.1 eV, or by 0.3 for an early metal's d and 0.7 for a metal's p."}, "notes": ["Our DFT code projects the states on free atoms' orbitals, made orthogonal by Löwdin's method, and our own script averages over energy, so counts and shares are approximate.", "A shell's centre is the mean energy of the middle 80% of its filled states, over all its element's atoms, and its marks are the means around their 10% and 90% points. Its count includes its share of the bonds, so a formally empty shell has one too.", "Energies are from the Fermi level, and states are counted down to −17 eV. A shell may have gaps between its marks, so its centre is a mean and needn't be a level. Weight in a distant band can pull a mark far out, and the centre too.", "Densities of states are of both spins, and are converged to about 5%, except beside narrow peaks and in dips. Those at the Fermi level are averaged over about 0.1 eV, so beside a steep edge they take in its tail.", "The rest of the states lies in shells that aren't named, such as most elements' outer s, or in no orbital, as between the atoms. Most metals' empty p shells aren't projected on, so their neighbours' counts and shares take in part of that weight.", "The empty d shell of Ca is projected on for the shares, and not for the counts.", "The d shell of Ca is wide enough to take in part of the neighbours' states, so its weight at the Fermi level can be too high.", "These states are calculated without spin–orbit coupling, which would split In 5p and Sn 5p.", "The remaining notes are on the crystal's structure and ground state.", "r²SCAN puts grey tin, the reference for Sn, about 0.1 eV per atom too far below white tin, the metal (against the real difference in Mehl et al., arXiv:2010.07168). So a metal's formation energy can be about 0.1 eV too high for each Sn atom, as our fit to measured intermetallics also finds, with a wide scatter. That changes its energy above the hull only where elemental Sn is a competing phase."], "structure": {"cell": {"a": 4.71, "c": 14.156}, "sites": [["Ca", "2g", 0, 0, 0.3336], ["In", "1c", 0.5, 0.5, 0], ["In", "2e", 0, 0.5, 0.5], ["In", "2h", 0.5, 0.5, 0.338], ["In", "4i", 0, 0.5, 0.1656], ["Sn", "1a", 0, 0, 0]], "relaxed_in": "r²SCAN", "starting_structure": "a calculated one from the Alexandria database"}, "values": {"filled_shells": {"In 5s": {"electrons_per_atom": 1.3, "centre_eV": -4.88, "lower_mark_eV": -8.2, "upper_mark_eV": -1.3}, "In 5p": {"electrons_per_atom": 2.0, "centre_eV": -3.05, "lower_mark_eV": -7.5, "upper_mark_eV": -0.5}, "Sn 5s": {"electrons_per_atom": 1.6, "centre_eV": -6.33, "lower_mark_eV": -9.6, "upper_mark_eV": -1.4}, "Sn 5p": {"electrons_per_atom": 2.2, "centre_eV": -3.4, "lower_mark_eV": -7.4, "upper_mark_eV": -0.7}}, "states_at_the_fermi_level_per_eV_per_atom": 0.41, "mean_states_per_eV_per_atom_in_ranges_from_the_fermi_level": {"−1.5 to 0 eV": 0.46, "−0.3 to 0 eV": 0.43, "0 to 0.3 eV": 0.46, "0 to 1.5 eV": 0.48}, "shares_at_the_fermi_level_percent": {"In 5p": 55, "In 5s": 18, "Ca 3d": 15, "Sn 5p": 7, "Sn 5s": 2, "the rest": 4}, "states_at_the_fermi_level_per_eV_per_atom_of_its_element": {"Ca 3d": 0.36, "In 5s": 0.099, "In 5p": 0.3, "Sn 5s": 0.084, "Sn 5p": 0.32}}, "ground_state": {"method": "r²SCAN", "program": "our DFT code", "energy_above_hull_meV_per_atom": 65, "magnetic_order": "none"}, "notes_on_the_results": {"notes": ["Within 1.5 eV of the Fermi level the density of states, per eV and atom and averaged over about 0.1 eV, is highest (0.53) at +1.15 eV. Within 1.5 eV of the Fermi level it is lowest (0.40) at −0.55 eV."]}, "run_times": {"this_property": ["Our DFT code, r²SCAN single point with density of states, 2 runs (12 atoms, 192 k-points, 980-point k-mesh for the density of states): 26 s each on 16 vCPUs (AMD EPYC).", "Of these, the runs added for the analysis of the shells (methods run: r²SCAN) used 6.9 vCPU-minutes.", "Of these, the runs added for the analysis of the Fermi level (methods run: r²SCAN) used 6.9 vCPU-minutes.", "A calculation may also rest on runs that weren't added for it."]}}